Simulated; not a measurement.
{"formula": "HgCr2O4", "space_group": "Fd-3m", "property": "relaxed structure and formation energy", "method": {"name": "r²SCAN+U (U = 1 eV on Cr)", "program": "dft", "known_error": "On oxides and halides with a U in our tests, it missed measured formation enthalpies by 0.03 eV per atom and volumes by 1% on average. Its competing phases and elements may have used any of our builds. Put on one zero, their energies agreed within 0.13 meV per atom in nine of ten, but about one magnetic run in fifty ended in another state."}, "notes": ["A learned potential took the relaxation's first steps, and DFT finished it. No distortion of lower symmetry was looked for, except any that an order of spins or orbitals brings, so the crystal may be unstable against one.", "The values with spin–orbit coupling rest on a further run, with no atom moved and the spins started along c. All the others leave it out.", "The hull is built from a list of measured and predicted phases of these elements, in the same method. Most of those were relaxed by a learned potential and then loosely by DFT, which in a few left the potential's cell as it was.", "The energies of the metals with a U, and of O₂, F₂ and Cl₂, each have a shift that is fitted to measured formation enthalpies.", "The formation energy is relative to solid Hg, Cr's fitted energy and O₂'s fitted energy.", "Our list of phases has no other structure of this formula, so none was compared.", "In our tests on oxides, the gap in r²SCAN with a U missed measured ones by 0.5 eV on average, and was about as often too wide as too narrow.", "r²SCAN+U can choose the wrong magnetic order, or give one to a crystal that really has none."], "values": {"formation_energy_eV_per_atom": -1.824, "energy_above_hull_meV_per_atom": 9, "band_gap_eV": 1.15, "gap_is_direct": false, "least_direct_gap_eV": 2.05, "density_g_per_cm3": 7.44, "volume_Å3_per_atom": 11.75, "magnetic_order": "ferromagnetic", "kind_of_order_is_decided_in_this_method": true, "net_moment_μB_per_formula_unit": 6.0, "formation_energy_with_spin_orbit_eV_per_atom": -1.825, "band_gap_with_spin_orbit_eV": 1.15, "dimensions_of_bonding": 3, "is_polar": false, "nearest_neighbours_Å": {"Cr–O": 2.01, "Hg–O": 2.2}, "neighbours": {"Hg": "4 O at 2.20 Å [HgO₄ tetrahedron]", "Cr": "6 O at 2.01 Å [CrO₆ octahedron, angles 79 to 101°]", "O": "3 Cr at 2.01 Å and 1 Hg at 2.20 Å"}, "shortest_distances_of_other_pairs_Å": {"Cr–Cr": 3.08, "Hg–Cr": 3.61, "Hg–Hg": 3.77}, "lowest_mixture_of_other_formulas": [{"formula": "Cr2O3", "space_group": "R-3c", "share_of_atoms": 0.714, "formation_energy_eV_per_atom": -2.375, "structure_is_from": "the Materials Project"}, {"formula": "HgO", "space_group": "Pnma", "share_of_atoms": 0.286, "formation_energy_eV_per_atom": -0.477, "structure_is_from": "the Materials Project"}], "energy_above_that_mixture_meV_per_atom": 9}, "measured": ["Measured at an unlisted temperature: a = 8.644 Å (Weil and Stöger, Acta Crystallographica E, 2006; COD 2210102). The relaxed volume is 1.9% larger. In the measured cell, the relaxed fractional coordinates put every atom within 0.01 Å of its measured place.", "The measured magnetic order is antiferromagnetic, in an orthorhombically distorted phase, by neutron diffraction, on a polycrystal, at low temperature (Matsuda et al., arXiv:0707.0280, 2007).", "The measured ordered moment of its Cr atoms is 1.74 μB, assuming a single magnetic phase, at a low temperature, by neutron diffraction, on a polycrystal (Matsuda et al., arXiv:0707.0280, 2007).", "The measured Néel temperature is 5.8 K, on a polycrystal (quoted by Shannon et al., arXiv:cond-mat/0609470, 2006).", "The measured Weiss temperature is −32 K, on a polycrystal (quoted by Matsuda et al., arXiv:0707.0280, 2007).", "A real order can be non-collinear, or repeat over a longer distance than any of the few arrangements that are calculated.", "An ordered moment that is measured by neutrons includes the orbital part, and in an antiferromagnet is lowered by zero-point fluctuations of the spins, while a calculated one is the spin within a sphere.", "Measured: density 7540 kg/m³ (cubic F).", "Measured: density 7540 kg/m³, or 7.54 g/cm³ (cubic F).", "Measured: volume 11.53 Å³/atom (293 K, diffraction)."], "structure": {"origin_choice": 2, "cell": {"a": 8.698}, "sites": [["Hg", "8a", 0.125, 0.125, 0.125], ["Cr", "16d", 0.5, 0.5, 0.5], ["O", "32e", 0.2708, 0.2708, 0.2708]], "relaxed_in": "r²SCAN+U (U = 1 eV on Cr)", "before_relaxation": {"source": "a measured one from the Crystallography Open Database", "space_group": "Fd-3m", "origin_choice": 2, "cell": {"a": 8.644}, "sites": [["Hg", "8a", 0.125, 0.125, 0.125], ["Cr", "16d", 0.5, 0.5, 0.5], ["O", "32e", 0.2703, 0.2703, 0.2703]]}}, "notes_on_the_results": {"notes": ["Through its 4 O, Hg shares corners with 12 Cr. Through its 6 O, Cr shares edges with 6 Cr, and corners with 6 Hg.", "The relaxed crystal is itself among the listed phases, one from the Materials Project, and the Materials Project or the COD lists a sample in its space group.", "The gap depends on the magnetic order: on the k-points of the final runs in r²SCAN+U, an order with opposed spins at +3.3 meV per Cr has a gap about 0.3 eV wider than the given order's.", "Occupations of the d shells' natural orbitals, out of 1 for each spin, with U = 1 eV on Cr: Cr, majority 0.98 × 2, 0.97, 0.31 × 2 and minority 0.23 × 2, 0.09, 0.08 × 2.", "The band gap runs from the top of the valence bands at a point near k = (0.81, 0.34, 0.34) in the majority spin to the bottom of the conduction bands at Γ in the other. The least direct gap within one spin lies at Γ. Here k is in the reciprocal axes of the conventional cell."]}, "run_times": {"relaxation_and_ground_state": ["r²SCAN+U single point, 9 runs: from 7 s (14 atoms, 4×4×4 k-mesh, light settings) to 26 s (28 atoms, 32 k-points, spin-polarised, light settings) on 4 vCPUs (AMD EPYC), summing to 2.2 min.", "r²SCAN+U single point (28 atoms, 108 k-points, spin-polarised): 18 s on 16 vCPUs (AMD EPYC).", "r²SCAN+U relaxation (14 atoms, 4×4×4 k-mesh, spin-polarised, 5 steps): 18 s on 4 vCPUs (AMD EPYC).", "r²SCAN+U relaxation (28 atoms, 32 k-points, spin-polarised, 5 steps): 16 s on 16 vCPUs (AMD EPYC).", "r²SCAN+U single point with band energies (14 atoms, 6×6×6 k-mesh, bands at 33 k-points, spin-polarised): 8 s on 16 vCPUs (AMD EPYC).", "r²SCAN+U single point with band energies, 2 runs (14 atoms, spin-polarised): 15 s (6×6×6 k-mesh, bands at 13 k-points) and 20 s (4×4×4 k-mesh, bands at 9 k-points) on 4 vCPUs (AMD EPYC).", "r²SCAN+U+SOC single point with band energies (14 atoms, 4×4×4 k-mesh, bands at 9 k-points): 1.8 min on 4 vCPUs (AMD EPYC).", "Together these used 31 vCPU-minutes."]}}